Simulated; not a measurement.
{"series": "CCHCHCHCCC*, on the clean faces of conductors", "what_changes": "the face", "about": "These values are gathered from the members' own records, and the series may have further members that aren't given here. A pair of members is compared in the methods that have both. The methods disagree on it if two put it in opposite orders, each by more than any stated margin, and it's otherwise too close to tell if one is within that margin. Signs are counted likewise. A percentage is null where the mean size is within the margin. Agreement between methods doesn't show that they're right.", "quantities": [{"quantity": "the energy of 7 CH4(g) → CCHCHCHCCC* + 12.5 H2(g), in eV", "methods_and_checks": ["Plane-wave PAW DFT. rev-vdW-DF2 made the structures and vibrations, from starts that learned potentials proposed, and r²SCAN+rVV10, optB88-vdW and RPBE are single points on those structures. optB88-vdW is close kin to rev-vdW-DF2, so their agreement shows little, and RPBE has no dispersion, so it binds large fragments too weakly. A star marks what is adsorbed. Each fragment is alone in its cell on a clean face, where a film that grows is crowded and rough. Energies are electronic, with no zero-point energy unless they say so. Against 9 binding energies of H, O and small molecules on Ru, Rh and Ir, derived from measurements, the mean absolute error was 0.33 eV (29% of the mean size) in rev-vdW-DF2, 0.49 (43%) in r²SCAN+rVV10, 0.33 (29%) in optB88-vdW and 0.29 (25%) in RPBE. In rev-vdW-DF2, all of them were too strong. RPBE's error is mostly that of NH₃ and two alkanes, which it binds too weakly or not at all. In rev-vdW-DF2, 7 differences between them of over 0.2 eV (0.61 on average) were 25% off, and 100% had the right sign. So rev-vdW-DF2 missed our pass mark (0.2 eV and 25%, with differences under 50% off and 85% right in sign). Trends between faces are barely tested. No measured case had a halogen, a precursor or a large ligand, or was on Mo or a compound."], "members": [{"member": "CoAl(110)", "rev-vdW-DF2": 8.83, "r²SCAN+rVV10": 9.75, "optB88-vdW": 8.9, "RPBE": 10.94}, {"member": "Mo(110)", "rev-vdW-DF2": 5.91, "r²SCAN+rVV10": 6.67, "optB88-vdW": 6.09, "RPBE": 8.21}, {"member": "NiAl(110)", "rev-vdW-DF2": 10.23, "r²SCAN+rVV10": 11.16, "optB88-vdW": 10.19, "RPBE": 12.29}, {"member": "RuAl(110)", "rev-vdW-DF2": 8.13, "r²SCAN+rVV10": 9.01, "optB88-vdW": 8.17, "RPBE": 10.12}], "agreement": {"margin": 0.05, "all methods but RPBE": {"on_each_member's_sign": {"agree": 4, "disagree": 0}, "on_each_pair's_order": {"agree": 6, "disagree": 0}}, "all methods": {"on_each_member's_sign": {"agree": 4, "disagree": 0}, "on_each_pair's_order": {"agree": 6, "disagree": 0}}, "r²SCAN+rVV10 against rev-vdW-DF2": {"on_each_member's_sign": {"agree": 4, "disagree": 0}, "on_each_pair's_order": {"agree": 6, "disagree": 0}, "mean_difference": 0.872, "mean_absolute_difference_as_percent_of_the_mean_size": 10.5, "mean_absolute_difference_in_changes_between_members_as_percent_of_their_mean_size": 4.0}, "optB88-vdW against rev-vdW-DF2": {"on_each_member's_sign": {"agree": 4, "disagree": 0}, "on_each_pair's_order": {"agree": 6, "disagree": 0}, "mean_difference": 0.0625, "mean_absolute_difference_as_percent_of_the_mean_size": 1.0, "mean_absolute_difference_in_changes_between_members_as_percent_of_their_mean_size": 5.1}, "RPBE against rev-vdW-DF2": {"on_each_member's_sign": {"agree": 4, "disagree": 0}, "on_each_pair's_order": {"agree": 6, "disagree": 0}, "mean_difference": 2.11, "mean_absolute_difference_as_percent_of_the_mean_size": 25.6, "mean_absolute_difference_in_changes_between_members_as_percent_of_their_mean_size": 7.2}}}]}